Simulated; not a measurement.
{"series": "CH3C(O)CC(CH3)O* → CH3C(C)O* + CH3CO*, on the clean faces of conductors", "what_changes": "the face", "about": "These values are gathered from the members' own records, and the series may have further members that aren't given here. A pair of members is compared in the methods that have both. The methods disagree on it if two put it in opposite orders, each by more than any stated margin, and it's otherwise too close to tell if one is within that margin. Signs are counted likewise. A percentage is null where the mean size is within the margin. Agreement between methods doesn't show that they're right.", "quantities": [{"quantity": "the reaction's energy, in eV", "methods_and_checks": ["Plane-wave PAW DFT. rev-vdW-DF2 made the structures and vibrations, from starts that learned potentials proposed, and r²SCAN+rVV10, optB88-vdW and RPBE are single points on those structures. optB88-vdW is close kin to rev-vdW-DF2, so their agreement shows little, and RPBE has no dispersion, so it binds large fragments too weakly. A star marks what is adsorbed. Each fragment is alone in its cell on a clean face, where a film that grows is crowded and rough. Energies are electronic, with no zero-point energy unless they say so. Against 9 binding energies of H, O and small molecules on Ru, Rh and Ir, derived from measurements, the mean absolute error was 0.33 eV (29% of the mean size) in rev-vdW-DF2, 0.49 (43%) in r²SCAN+rVV10, 0.33 (29%) in optB88-vdW and 0.29 (25%) in RPBE. In rev-vdW-DF2, all of them were too strong. RPBE's error is mostly that of NH₃ and two alkanes, which it binds too weakly or not at all. In rev-vdW-DF2, 7 differences between them of over 0.2 eV (0.61 on average) were 25% off, and 100% had the right sign. So rev-vdW-DF2 missed our pass mark (0.2 eV and 25%, with differences under 50% off and 85% right in sign). Trends between faces are barely tested. No measured case had a halogen, a precursor or a large ligand, or was on Mo or a compound."], "members": [{"member": "CsCl-type RuSi(110)", "rev-vdW-DF2": 0.5, "r²SCAN+rVV10": 0.52, "optB88-vdW": 0.61, "RPBE": 0.81}, {"member": "Ir(111)", "rev-vdW-DF2": -0.19, "r²SCAN+rVV10": -0.17, "optB88-vdW": -0.17, "RPBE": -0.48}], "agreement": {"margin": 0.05, "all methods but RPBE": {"on_each_member's_sign": {"agree": 2, "disagree": 0}, "on_each_pair's_order": {"agree": 1, "disagree": 0}}, "all methods": {"on_each_member's_sign": {"agree": 2, "disagree": 0}, "on_each_pair's_order": {"agree": 1, "disagree": 0}}, "r²SCAN+rVV10 against rev-vdW-DF2": {"on_each_member's_sign": {"agree": 2, "disagree": 0}, "on_each_pair's_order": {"agree": 1, "disagree": 0}, "mean_difference": 0.02, "mean_absolute_difference_as_percent_of_the_mean_size": 5.8, "mean_absolute_difference_in_changes_between_members_as_percent_of_their_mean_size": 0.0}, "optB88-vdW against rev-vdW-DF2": {"on_each_member's_sign": {"agree": 2, "disagree": 0}, "on_each_pair's_order": {"agree": 1, "disagree": 0}, "mean_difference": 0.065, "mean_absolute_difference_as_percent_of_the_mean_size": 18.8, "mean_absolute_difference_in_changes_between_members_as_percent_of_their_mean_size": 13.0}, "RPBE against rev-vdW-DF2": {"on_each_member's_sign": {"agree": 2, "disagree": 0}, "on_each_pair's_order": {"agree": 1, "disagree": 0}, "mean_difference": 0.01, "mean_absolute_difference_as_percent_of_the_mean_size": 87.0, "mean_absolute_difference_in_changes_between_members_as_percent_of_their_mean_size": 87.0}}}, {"quantity": "the barrier, as the rise from the reactants to the highest of them, the top and the products, in eV", "methods_and_checks": ["Plane-wave PAW DFT. rev-vdW-DF2 made the structures and vibrations, from starts that learned potentials proposed, and r²SCAN+rVV10, optB88-vdW and RPBE are single points on those structures. optB88-vdW is close kin to rev-vdW-DF2, so their agreement shows little, and RPBE has no dispersion, so it binds large fragments too weakly. A star marks what is adsorbed. Each fragment is alone in its cell on a clean face, where a film that grows is crowded and rough. Energies are electronic, with no zero-point energy unless they say so. Against 15 barriers of small molecules on Ru, Rh, Ir and NiAl, derived from measurements (three are those of functionals that match molecular beams, one of them RPBE), the mean absolute error was 0.41 eV (46% of the mean size) in rev-vdW-DF2, 0.50 (55%) in r²SCAN+rVV10, 0.35 (39%) in optB88-vdW and 0.16 (18%) in RPBE. On average rev-vdW-DF2 put the 7 from the gas 0.56 eV (77%) too low, the 5 splittings on the surface 0.29 eV (31%) too low and the 3 recombinations 0.28 eV (22%) too high. In rev-vdW-DF2, 29 differences between them of over 0.2 eV (0.87 on average) were 58% off, and 86% had the right sign. So rev-vdW-DF2 missed our pass mark (0.2 eV and 25%, with differences under 50% off and 85% right in sign). RPBE met it. Trends between faces are barely tested. No measured case had a halogen, a precursor or a large ligand, or was on Mo or a silicide."], "members": [{"member": "CsCl-type RuSi(110)", "rev-vdW-DF2": 1.01, "r²SCAN+rVV10": 0.99, "optB88-vdW": 1.16, "RPBE": 1.55}, {"member": "Ir(111)", "rev-vdW-DF2": 0.73, "r²SCAN+rVV10": 0.74, "optB88-vdW": 0.83, "RPBE": 0.88}], "agreement": {"margin": 0.05, "all methods but RPBE": {"on_each_member's_sign": {"agree": 2, "disagree": 0}, "on_each_pair's_order": {"agree": 1, "disagree": 0}}, "all methods": {"on_each_member's_sign": {"agree": 2, "disagree": 0}, "on_each_pair's_order": {"agree": 1, "disagree": 0}}, "r²SCAN+rVV10 against rev-vdW-DF2": {"on_each_member's_sign": {"agree": 2, "disagree": 0}, "on_each_pair's_order": {"agree": 1, "disagree": 0}, "mean_difference": -0.005, "mean_absolute_difference_as_percent_of_the_mean_size": 1.7, "mean_absolute_difference_in_changes_between_members_as_percent_of_their_mean_size": 10.7}, "optB88-vdW against rev-vdW-DF2": {"on_each_member's_sign": {"agree": 2, "disagree": 0}, "on_each_pair's_order": {"agree": 1, "disagree": 0}, "mean_difference": 0.125, "mean_absolute_difference_as_percent_of_the_mean_size": 14.4, "mean_absolute_difference_in_changes_between_members_as_percent_of_their_mean_size": 17.9}, "RPBE against rev-vdW-DF2": {"on_each_member's_sign": {"agree": 2, "disagree": 0}, "on_each_pair's_order": {"agree": 1, "disagree": 0}, "mean_difference": 0.345, "mean_absolute_difference_as_percent_of_the_mean_size": 39.7, "mean_absolute_difference_in_changes_between_members_as_percent_of_their_mean_size": 139.3}}}]}